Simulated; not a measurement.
{"formula": "PtHg", "space_group": "P4/mmm", "property": "relaxed structure and ground state", "method": {"name": "r²SCAN+D3", "program": "dft", "in_general": "The crystal is relaxed with density functional theory in a plane-wave PAW code, using r²SCAN+D3, with spin. That is r²SCAN, a meta-GGA functional, with the D3(BJ) correction for dispersion forces. DFT starts from a learned potential's guess (PET-MAD or PET-OMat) where that lies near the starting structure, and from the starting structure too where the guess goes far. A few collinear magnetic orders are tried wherever a moment survives, and the relaxation keeps the starting symmetry unless such an order lowers it. All this is at 0 K, for perfectly ordered crystals, without zero-point energy, spin–orbit coupling or a Hubbard U. D3 adds an attraction between pairs of atoms, whose strength goes by their elements and their numbers of neighbours. It is used with Becke–Johnson damping and without its three-body term. D4 has one, but its pair terms differ too, since they depend on charges and have other fitted numbers. In the binding between layers, chains or molecules, that difference outweighed the triples in about half of 38 crystals that we compared. For some elements the pairs' strength can change abruptly with the number of neighbours, which put steps of up to 75 meV per atom in the energies of their measured crystals as we scaled the cells. Such steps turned up with Cr, Mn, Fe, Co, Ni, Ge, Mo, Tc, Ru, Pd, In, Sn, W, Re, Tl and Pb, though seldom with some of them."}, "structure": {"cell": {"a": 2.984, "c": 3.884}, "sites": [["Pt", "1a", 0, 0, 0], ["Hg", "1d", 0.5, 0.5, 0.5]], "relaxed_in": "r²SCAN+D3", "starting_structure": "a measured one from the Crystallography Open Database", "before_relaxation": {"space_group": "P4/mmm", "cell": {"a": 2.971, "c": 3.825}, "sites": [["Pt", "1a", 0, 0, 0], ["Hg", "1d", 0.5, 0.5, 0.5]]}}, "values": {"volume_Å3_per_atom": 17.3, "density_g_per_cm3": 18.99, "formation_energy_eV_per_atom": -0.037, "band_gap_eV": 0.0, "magnetic_order": "none"}, "measured": ["Measured at an unlisted temperature: a = 2.971 Å and c = 3.825 Å (Monatshefte für Chemie 84, 692, 1953; COD 1523215). The relaxed volume is 2.4% larger."], "notes_on_the_results": {"notes": ["Relaxed PtHg: space group P4/mmm, 2 atoms in the primitive cell, 17.30 Å³ per atom, 18.99 g/cm³", "Neighbours: Pt has 8 Hg at 2.87 Å and 4 Pt at 2.98 Å [cuboctahedron]. Hg has 8 Pt at 2.87 Å and 4 Hg at 2.98 Å [cuboctahedron].", "Formation energy: −0.037 eV per atom, from fcc Pt (space group Fm-3m) and solid Hg (space group R-3m).", "Magnetism: no moments. No lower state came from starting with parallel spins.", "Band gap (r²SCAN+D3): none, so it is a metal. The density of states at the Fermi level, averaged over about 0.1 eV, is 0.24 per eV per atom."]}, "run_times": {"this_calculation": ["r²SCAN+D3 single point, 4 runs (2 atoms): from 4 s to 6 s (both of those: 1,536 k-points, spin-polarised, light settings) on 4 vCPUs, summing to 20 s.", "r²SCAN+D3 relaxation, 2 runs (2 atoms): 7 s (2,592 k-points, 6 steps) and 13 s (5,808 k-points, 7 steps) on 4 vCPUs (AMD EPYC).", "r²SCAN+D3 single point with band energies (2 atoms, 1,210 k-points, bands at 499 k-points): 7 s on 4 vCPUs (Intel Xeon).", "s-dftd3, D3 dispersion energies at several volumes (2 atoms): 1 s on 4 vCPUs (Intel Xeon).", "Together these used 3.2 vCPU-minutes."]}}